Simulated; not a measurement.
{"formula": "FeP3O9", "space_group": "Cc", "property": "spontaneous polarisation and its reversal", "method": {"name": "r²SCAN+U (U = 2.5 eV on Fe), by the Berry phase along a path from a relaxed non-polar structure, at 0 K", "program": "The DFT code, with our own scripts for that structure, the path, the branch and the barrier", "known_error": "In our tests on 22 ferroelectric phases, the polarisation at 0 K was typically 28% from the one measured at finite temperature and usually too high, by half or more in all five with barriers under 5 meV per atom. At worst it was 6.6 times the measured one in SrBi₂Ta₂O₉ and 3.5 times in Sn₂P₂S₆, or 1.9 and 2.3 times other published values, which we took up only after seeing those misses. No measurement tests the barrier or the field."}, "notes": ["The polarisation is the change from the reference, a non-polar structure halfway to the reversed crystal, on the one branch that the Berry phase follows over 7 points of a path from there to the crystal, which are interpolated and not relaxed. It is the charge that this route carries, and one that moves other atoms, or turns whole molecules, can give another size or the opposite sign.", "The components add as vectors along the cell's oblique axes, and so aren't projections.", "The reference was relaxed with its symmetry held, and is given with its own axes, origin and order of sites.", "The reference is the top of the path. Another route could be easier.", "Of six far references that were found, DFT was given only the one that a learned potential, PET-OMat, chose after relaxing each itself. No value here is the potential's.", "References were sought only in the crystal's primitive cell. An antipolar order that needs a larger cell wasn't tried, and could lie far lower, even below the crystal.", "The remaining notes are on the crystal's structure and ground state.", "In our tests on oxides, the gap in r²SCAN with a U missed measured ones by 0.5 eV on average, and was about as often too wide as too narrow.", "r²SCAN+U can choose the wrong magnetic order, or give one to a crystal that really has none."], "caution": "Some of these results are doubtful; see the notes after them.", "structure": {"cell": {"a": 13.205, "b": 19.171, "c": 9.456, "beta": 126.96}, "sites": [["Fe", "4a", 0, 0.0786, 0], ["Fe", "4a", 0.0022, 0.4108, 0.0027], ["Fe", "4a", 0.4811, 0.2564, 0.9662], ["P", "4a", 0.1295, 0.1949, 0.3043], ["P", "4a", 0.131, 0.1365, 0.8134], ["P", "4a", 0.1442, 0.4728, 0.8358], ["P", "4a", 0.2245, 0.3552, 0.708], ["P", "4a", 0.2522, 0.3136, 0.256], ["P", "4a", 0.266, 0.0206, 0.7769], ["P", "4a", 0.3479, 0.1379, 0.6556], ["P", "4a", 0.352, 0.1989, 0.1529], ["P", "4a", 0.3627, 0.469, 0.6765], ["O", "4a", 0.0184, 0.2132, 0.3006], ["O", "4a", 0.0314, 0.1084, 0.8261], ["O", "4a", 0.0477, 0.4644, 0.8683], ["O", "4a", 0.0883, 0.1688, 0.6427], ["O", "4a", 0.1004, 0.1622, 0.1405], ["O", "4a", 0.1265, 0.4691, 0.2187], ["O", "4a", 0.1294, 0.3073, 0.565], ["O", "4a", 0.1329, 0.3365, 0.0843], ["O", "4a", 0.1511, 0.0141, 0.1232], ["O", "4a", 0.1523, 0.401, 0.761], ["O", "4a", 0.2168, 0.1435, 0.4647], ["O", "4a", 0.2163, 0.1912, 0.9675], ["O", "4a", 0.2209, 0.26, 0.3548], ["O", "4a", 0.232, 0.0772, 0.8652], ["O", "4a", 0.2622, 0.4079, 0.6158], ["O", "4a", 0.2813, 0.4763, 0.021], ["O", "4a", 0.3329, 0.0625, 0.709], ["O", "4a", 0.3348, 0.2712, 0.2159], ["O", "4a", 0.3383, 0.3672, 0.3875], ["O", "4a", 0.3399, 0.3254, 0.8723], ["O", "4a", 0.3546, 0.1903, 0.7773], ["O", "4a", 0.3654, 0.0225, 0.4297], ["O", "4a", 0.3743, 0.1428, 0.2775], ["O", "4a", 0.3958, 0.5013, 0.3451], ["O", "4a", 0.4514, 0.21, 0.1268], ["O", "4a", 0.4544, 0.1377, 0.6417], ["O", "4a", 0.4718, 0.4462, 0.6792]], "relaxed_in": "r²SCAN+U (U = 2.5 eV on Fe)", "starting_structure": "a measured one from the Crystallography Open Database"}, "values": {"spontaneous_polarisation_μC_per_cm2": 0.3, "switching_barrier_upper_bound_meV_per_atom": 3.0, "polar_well_depth_upper_bound_meV_per_atom": 3.0, "ideal_switching_field_upper_bound_MV_per_cm": null, "its_components_along_the_axes_μC_per_cm2": {"a": 0.2, "c": -0.1}, "quanta_between_branches_μC_per_cm2": {"a": 22.1, "c": 15.8}, "shifts_along_the_polarisation_Å": {"Fe1": -0.01, "Fe2": 0.01, "Fe3": 0.03, "P1": 0.03, "P2": 0.0, "P3": -0.01, "P4": 0.0, "P5": -0.01, "P6": -0.02, "P7": 0.01, "P8": 0.03, "P9": -0.01, "O1": 0.04, "O2": 0.04, "O3": -0.02, "O4": -0.01, "O5": 0.04, "O6": -0.07, "O7": 0.01, "O8": -0.04, "O9": -0.1, "O10": 0.0, "O11": -0.05, "O12": -0.08, "O13": 0.06, "O14": 0.09, "O15": 0.0, "O16": 0.04, "O17": 0.06, "O18": 0.05, "O19": -0.07, "O20": 0.0, "O21": 0.01, "O22": -0.07, "O23": 0.07, "O24": -0.05, "O25": 0.05, "O26": 0.03, "O27": -0.02}, "reference_band_gap_eV": 3.12, "reference_energy_above_the_crystal_meV_per_atom": 3.0, "reference_structure": {"space_group": "P-1", "cell": {"a": 9.441, "b": 10.696, "c": 11.672, "alpha": 113.51, "beta": 109.84, "gamma": 98.16}, "sites": [["Fe", "1a", 0, 0, 0], ["Fe", "1c", 0, 0.5, 0], ["Fe", "2i", 0.3205, 0.3432, 0.6589], ["Fe", "2i", 0.3317, 0.8447, 0.6713], ["P", "2i", 0.0362, 0.8566, 0.4344], ["P", "2i", 0.0656, 0.7571, 0.769], ["P", "2i", 0.1032, 0.8411, 0.1973], ["P", "2i", 0.2197, 0.4906, 0.4578], ["P", "2i", 0.2508, 0.5989, 0.8891], ["P", "2i", 0.307, 0.4628, 0.2225], ["P", "2i", 0.3699, 0.183, 0.1042], ["P", "2i", 0.405, 0.0839, 0.4371], ["P", "2i", 0.4261, 0.2064, 0.8732], ["O", "1b", 0, 0, 0.5], ["O", "1f", 0.5, 0, 0.5], ["O", "2i", 0.0114, 0.8472, 0.2894], ["O", "2i", 0.0124, 0.8837, 0.0958], ["O", "2i", 0.0361, 0.4022, 0.3553], ["O", "2i", 0.0402, 0.1779, 0.1728], ["O", "2i", 0.0848, 0.2645, 0.5844], ["O", "2i", 0.1297, 0.4994, 0.8953], ["O", "2i", 0.1312, 0.6994, 0.1437], ["O", "2i", 0.1499, 0.4257, 0.1076], ["O", "2i", 0.1541, 0.8439, 0.7269], ["O", "2i", 0.1894, 0.7265, 0.8775], ["O", "2i", 0.2062, 0.8747, 0.513], ["O", "2i", 0.2245, 0.6324, 0.5579], ["O", "2i", 0.2348, 0.0546, 0.0554], ["O", "2i", 0.2725, 0.9572, 0.2942], ["O", "2i", 0.295, 0.5194, 0.3652], ["O", "2i", 0.2989, 0.4024, 0.513], ["O", "2i", 0.3084, 0.5332, 0.782], ["O", "2i", 0.3304, 0.1583, 0.5263], ["O", "2i", 0.3337, 0.2681, 0.7913], ["O", "2i", 0.3525, 0.322, 0.2107], ["O", "2i", 0.355, 0.2189, 0.9816], ["O", "2i", 0.3966, 0.6871, 0.0378], ["O", "2i", 0.4311, 0.0587, 0.7979], ["O", "2i", 0.4436, 0.5723, 0.2438], ["O", "2i", 0.4672, 0.8237, 0.832], ["O", "2i", 0.4941, 0.8294, 0.5969]]}}, "ground_state": {"method": "r²SCAN+U", "program": "dft", "energy_above_hull_meV_per_atom": 0, "magnetic_order": "antiferromagnetic"}, "notes_on_the_results": {"notes": ["The shifts of the crystal's sites run from the reference to the crystal, and are measured from the mean of the O atoms. The largest shift in any direction is 0.59 Å, of O.", "No switching field is given, since the polarisation is under 1 μC/cm².", "The path has a gap at every point that was calculated.", "Another reference, in space group C2/c, lies 10.6 meV per atom above the crystal. Its unrelaxed path's barrier is 10.6 meV per atom. It gives the same polarisation.", "The search went on to far references, which take a large shear, or a shift of over 1.2 Å for some atom or 0.56 Å as a root mean square. Their paths' values are printed only for comparison, since a real crystal may well not switch by so long a route.", "A far one, in space group C2/c, lies 183 meV per atom above the crystal. Its unrelaxed path's barrier is 573 meV per atom, and it carries 38.2 μC/cm²."]}, "run_times": {"this_property": ["r²SCAN+U relaxation, 4 runs (78 atoms, 12 k-points, spin-polarised): from 40 s (2 steps) to 2.9 min (17 steps) on 16 vCPUs (AMD EPYC), summing to 6.3 min.", "r²SCAN+U single point, 3 runs (78 atoms, spin-polarised): from 78 s (36 k-points) to 88 s (48 k-points) on 16 vCPUs (AMD EPYC), summing to 4.2 min.", "r²SCAN+U single point with band energies, 9 runs (78 atoms, spin-polarised): from 77 s (48 k-points, bands at 15 k-points) to 3.7 min (40 k-points, bands at 76 k-points) on 16 vCPUs (AMD EPYC), summing to 24 min.", "r²SCAN+U single point with Berry-phase polarisation, 25 runs (78 atoms, 3×3×3 k-mesh, spin-polarised): 64 s to 2.4 min each on 16 vCPUs (AMD EPYC), summing to 40 min.", "The learned potential PET-OMat, screening of polarisation-switching paths (78 atoms, 6 paths): 3.9 min on 4 vCPUs (AMD EPYC).", "Together these used 20 vCPU-hours."]}}